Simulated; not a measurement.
{"formula": "Ba(PF6)2", "space_group": "P1", "property": "spin–orbit splittings at the band edges", "method": {"name": "r²SCAN with spin–orbit coupling", "program": "dft", "known_error": "In our tests on 11 semiconductors with no atom heavier than tellurium, r²SCAN's split-off energies were typically 5% under the measured ones (in Carrier and Wei, arXiv:cond-mat/0403409), while its gaps are usually too narrow, and its spin splittings have had only one test against measurement (Sakano et al., arXiv:1205.3005)."}, "notes": ["The bands, and so the gap, were made self-consistent with spin–orbit coupling, with no atom moved.", "Coordinates of k are in the reciprocal axes of the conventional cell.", "The remaining notes are on the crystal's structure and ground state.", "The gap of a halide in r²SCAN+rVV10 is typically 25 to 35% too narrow, by our tests."], "caution": "The crystal's structure or ground state is in some doubt; see the notes after the results.", "values": {"r²SCAN_gap_without_the_coupling_eV": 8.56, "r²SCAN_gap_with_the_coupling_eV": 8.56, "valence_top_at": "near k = (0, 0.42, 0.46)", "conduction_bottom_at": "Γ", "valence_spin_splitting_meV": 1, "valence_spin_splitting_coefficient_α_eV_Å": "under 0.05", "conduction_spin_splitting_meV": 0, "conduction_spin_splitting_coefficient_α_eV_Å": "under 0.05"}, "structure": {"cell": {"a": 4.882, "b": 5.206, "c": 9.242, "alpha": 76, "beta": 74.51, "gamma": 62.12}, "sites": [["Ba", "1a", 0, 0, 0], ["P", "1a", 0.4974, 0.545, 0.2657], ["P", "1a", 0.8795, 0.6899, 0.7357], ["F", "1a", 0.0377, 0.5253, 0.8971], ["F", "1a", 0.0714, 0.8837, 0.7053], ["F", "1a", 0.1601, 0.4382, 0.6507], ["F", "1a", 0.1211, 0.73, 0.2947], ["F", "1a", 0.4594, 0.4692, 0.1036], ["F", "1a", 0.4799, 0.2525, 0.3504], ["F", "1a", 0.5154, 0.848, 0.1559], ["F", "1a", 0.539, 0.6333, 0.4045], ["F", "1a", 0.5938, 0.9377, 0.8456], ["F", "1a", 0.6796, 0.4954, 0.7939], ["F", "1a", 0.7134, 0.8556, 0.5973], ["F", "1a", 0.8758, 0.3745, 0.2088]], "relaxed_in": "r²SCAN+rVV10", "starting_structure": "a guess, made by putting other elements into another crystal's structure, and relaxing or resizing it with learned potentials"}, "ground_state": {"method": "r²SCAN+rVV10", "program": "dft", "energy_above_hull_meV_per_atom": 0, "magnetic_order": "none"}, "notes_on_the_results": {"notes": ["Without the coupling, neither edge is a threefold level that lies clear of the other bands, so no split-off energy is given.", "Spins at the valence edge: the band's two branches lie 1.3 meV apart. The edge lies 0.115 Å⁻¹ from the zone-boundary point k = (0, 0.5, 0.5), where time reversal makes them meet, and under 1 meV higher than the band there. Near that point they have no splitting that is linear in k, or one with a coefficient under 0.05 eV Å. The fit gives about 0.009, which is too small to be resolved here.", "Spins at the conduction edge: the band's two branches lie within 1 meV of each other. Near Γ they have no splitting that is linear in k, or one with a coefficient under 0.05 eV Å. The fit gives about 0.010, which is too small to be resolved here.", "The remaining notes are on the crystal's structure and ground state.", "Learned potentials relaxed some other structures of this formula and put them higher, and DFT didn't calculate them, so one may still be lower."]}, "run_times": {"this_property": ["r²SCAN single point (15 atoms, 60 k-points): 19 s on 4 vCPUs (AMD EPYC).", "r²SCAN single point (15 atoms, 192 k-points): 15 s on 16 vCPUs (AMD EPYC).", "r²SCAN single point with band energies (15 atoms, 60 k-points, bands at 176 k-points): 17 s on 16 vCPUs (AMD EPYC).", "r²SCAN single point with band energies (15 atoms, 60 k-points, bands at 14 k-points): 20 s on 4 vCPUs (AMD EPYC).", "r²SCAN+SOC single point with band energies (15 atoms, 60 k-points, with a search for the band edges over many further k-points): 67 s on 16 vCPUs (AMD EPYC).", "Together these used 29 vCPU-minutes."]}}